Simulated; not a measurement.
{"formula": "Zn3O(SO4)2", "space_group": "P2_1/m", "property": "doping limits", "method": {"name": "r²SCAN supercells of the charged native defects, at one k-point, corrected for their size, and set against HSE06's band edges", "program": "VASP 6.6.1, with our DFT code for the band edges and the permittivity, and pydefect 0.10.1 for the correction", "known_error": "Where two crystals' limits differed by 0.75 eV or more, the one with the lower value had reached the higher measured carrier density in 26 of 26 p-type pairs, mostly against three oxides, and 36 of 47 n-type ones, and in wide gaps the limits can be too hopeful by 0.7 eV or more."}, "notes": ["The limits are from vacancies of Zn, S and O; the vacancy of a whole SO₄ ion; interstitial Zn, S and O; the antisites O on Zn, O on S, Zn on O, S on O, S on Zn and Zn on S. Of the sites of O, only three were calculated. Net charges are in brackets, with any spin. With its electrons paired, each is taken at its usual charges, or, if it has none, at growing charges of both signs, up to one that is too great for it, and beyond 4 only as far as its ions' full charges lead. Unpaired electrons are tried where one of those states has a level for them. A listed state needn't be the defect's stable one anywhere in the gap, and at a high charge may include carriers that the host traps beside it. No molecular ion was calculated as an interstitial. The supercell has 84 atoms, and its images lie 9.9 Å apart. There, at one mean-value k-point, away from Γ, VASP relaxed 152 defect structures with PBEsol, and then, with r²SCAN, each defect's best at each charge that it held. A relaxation stops, often at its first step in the second functional, once it is predicted to gain under 4 meV more in the first or 8 meV in the second, and that gain is counted. One that runs out of steps may have up to 50 meV left. The size correction (after Kumagai and Oba) uses a static permittivity of 7.2 to 14.0 by axis.", "A limit is the Fermi level at which the first of these native defects costs nothing, and says nothing of whether a dopant dissolves or is shallow.", "The remaining notes are on the crystal's structure and ground state.", "The gap in r²SCAN is typically 20 to 30% too narrow, by our tests."], "caution": "Some of these results are doubtful; see the notes after them.", "structure": {"cell": {"a": 7.397, "b": 6.651, "c": 7.934, "beta": 117.83}, "sites": [["Zn", "2a", 0, 0, 0], ["Zn", "2e", 0.1662, 0.25, 0.7778], ["Zn", "2e", 0.3743, 0.25, 0.2572], ["S", "2e", 0.5556, 0.25, 0.7143], ["S", "2e", 0.8489, 0.25, 0.3], ["O", "2e", 0.1301, 0.25, 0.008], ["O", "2e", 0.3983, 0.25, 0.5135], ["O", "2e", 0.4529, 0.25, 0.8351], ["O", "2e", 0.6333, 0.25, 0.2556], ["O", "2e", 0.9775, 0.25, 0.506], ["O", "4f", 0.1085, 0.5698, 0.7869], ["O", "4f", 0.3108, 0.5703, 0.2422]], "relaxed_in": "r²SCAN", "starting_structure": "a measured one from the Crystallography Open Database"}, "values": {"host_band_gap_eV": 5.62, "p_type_limit_above_valence_band_eV": 1.46, "n_type_limit_below_conduction_band_eV": 1.71, "growth_for_these_limits": "the best for each doping", "are_only_lower_bounds": true}, "ground_state": {"method": "r²SCAN", "program": "our DFT code", "energy_above_hull_meV_per_atom": 6, "magnetic_order": "none"}, "notes_on_the_results": {"notes": ["Aligned by the mean electrostatic potential, HSE06's valence-band top lies 0.96 eV below r²SCAN's, and its conduction-band bottom 0.51 eV above r²SCAN's, whose gap is 4.15 eV with the supercell's settings. The chemical potentials are bounded by the crystal's competing phases, calculated in our DFT code with r²SCAN at 0 K, and by O₂ at 1000 K and 1 bar, with free energies from CODATA and the NIST-JANAF tables. Any lower form of its own formula is ignored. These energies put the crystal 6 meV per atom above its competing phases of other formulas, which is within the functional's error, so it is taken as level with them, which narrows the chemical potentials' range or fixes them.", "p-type limit: 1.46 eV, counted from the valence-band top into the gap. With the Fermi level there, interstitial Zn (2+) costs nothing. This is with chemical potentials, counted from the elements at 0 K, of −2.17 eV for Zn, −2.83 eV for S and −1.10 eV for O, in equilibrium with O₂ gas at 1000 K and 1 bar, solid ZnO from the Materials Project and solid ZnSO₄ (structure by analogy).", "In that growth, with the Fermi level at the valence-band top, the formation energies, in the order in which the donors would pin it, are −2.92 eV for interstitial Zn (2+), −2.78 eV for the SO₄ vacancy (2+), −1.88 eV for the O vacancy (2+), −3.10 eV for Zn on O (4+), −1.41 eV for Zn on O (2+), −0.62 eV for Zn on O (3+, spin 1/2), −0.72 eV for interstitial S (4+), 2.15 eV for S on O (2+), 1.58 eV for interstitial Zn (+, spin 1/2), 4.68 eV for O on S (2+, spin 1), 4.90 eV for O on Zn (2+), 2.49 eV for Zn on O (+, spin 1/2), 3.86 eV for S on O (+, spin 1/2) and 5.41 eV for O on S (+, spin 1/2). Where a defect costs more at a greater charge, by these energies it never takes that charge with the Fermi level in the gap. For interstitial S (3+), a lower form of Zn on O (4+), S on O (4+) and S on Zn (4+) there is only a rough estimate from PBEsol, by which each would pin the Fermi level later. Interstitial Zn (2+) has 5 O at 1.99 to 2.21 Å.", "n-type limit: 1.71 eV, counted from the conduction-band bottom into the gap. With the Fermi level there, the Zn vacancy (2−) costs nothing. This is with chemical potentials, counted from the elements at 0 K, of −1.41 eV for Zn, −0.55 eV for S and −1.86 eV for O, in equilibrium with solid ZnO from the Materials Project, solid ZnSO₄ (structure by analogy) and solid ZnS from the Materials Project. The limit depends on how stable solid ZnSO₄ really is, for which only a predicted structure was used.", "In that growth, with the Fermi level at the conduction-band bottom, the formation energies, in the order in which the acceptors would pin it, are −3.42 eV for the Zn vacancy (2−), −3.17 eV for Zn on S (4−), −1.48 eV for interstitial O (2−), −1.09 eV for Zn on S (3−, spin 1/2), 0.45 eV for O on Zn (2−), 0.44 eV for the Zn vacancy (−, spin 1/2), 3.29 eV for O on S (3−, spin 1/2), 1.59 eV for interstitial O (−, spin 1/2), 6.14 eV for O on S (2−, spin 1), 3.11 eV for O on Zn (−, spin 1/2) and 9.31 eV for O on S (−, spin 3/2). For the S vacancy (6−), a lower form of O on Zn (2−), O on Zn (4−), O on S (4−), O on S (6−), O on S (8−), Zn on O (2−), a lower form of Zn on S (4−) and S on O (2−) there is only a rough estimate from PBEsol, by which each would pin the Fermi level later. Around the Zn vacancy (2−), its 5 nearest O (at first 1.92 to 2.17 Å away) move by up to 0.2 Å outwards and 0.1 Å inwards.", "HSE06 often falls short in a gap this wide. DD-RSH-CAM, a hybrid whose exact exchange follows the crystal's screening in r²SCAN, puts the band edges 8.3 eV apart, by our DFT code and without spin–orbit coupling. In oxides that is often 0.5 eV or more too wide. With its edges in place of HSE06's, the same defects would give a p-type limit of 3.37 eV and an n-type limit of 2.52 eV. That can't be trusted across so large a difference, but the limits from HSE06 are probably too hopeful.", "Interstitial S (6+), interstitial S (5+), O on Zn (4+), O on Zn (+), O on Zn (3+), O on S (4+), O on S (3+), S on O (6+) and S on O (5+) are left out, since each doesn't hold that charge here, and takes electrons from the valence band or from distant atoms. Zn on O (4−) and S on O (4−) are left out, since each doesn't hold that charge here, and gives electrons to the conduction band or to distant atoms. Whether a defect holds a charge was tested only in PBEsol or r²SCAN, so a state that is left out might be held with the Fermi level between r²SCAN's band edge and HSE06's. One of the runs for each of O on Zn (4−) and O on S (2−, spin 1) gave no usable energy, so a cheaper form may have been missed."]}, "run_times": {"this_property": ["Our DFT code, r²SCAN single point (28 atoms, 36 k-points): 11 s on 4 vCPUs (AMD EPYC).", "Our DFT code, HSE06 single point (28 atoms, 20 k-points): 59 s on 16 vCPUs (AMD EPYC).", "Our DFT code, r²SCAN single point with band energies (28 atoms, 64 k-points, bands at 4 k-points): 9 s on 16 vCPUs (AMD EPYC).", "Our DFT code, r²SCAN DFPT Γ-point phonons, permittivity and Born charges with their ground state (28 atoms, 36 k-points, further k-points of its own for the field's response): 91 s on 16 vCPUs (AMD EPYC).", "pydefect, finite-size charge corrections, 178 runs: 2 to 3 s each on 4 vCPUs (AMD EPYC), summing to 7.0 min.", "Our DFT code, r²SCAN DFPT permittivity and Born charges with their ground state (28 atoms, 36 k-points, further k-points of its own for the field's response): 20 s on 16 vCPUs (AMD EPYC).", "Our DFT code, RPA@r²SCAN dielectric matrix at one q-point with its ground state (28 atoms, 2 k-points, 1,440 empty bands, 150 eV screening cutoff): 44 s on 16 vCPUs (AMD EPYC).", "Our DFT code, DD-RSH-CAM single point (28 atoms, 20 k-points): 1.9 min on 16 vCPUs (AMD EPYC).", "Its runs, timed or not, include those on the perfect crystal, and any on an element, but not those behind its hull of competing phases."]}}